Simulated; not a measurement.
{"formula": "CaSc2MgZn4", "space_group": "R-3m", "property": "electric field gradients and quadrupole couplings", "method": {"name": "r²SCAN", "program": "our DFT code", "known_error": "In our tests on 74 crystals, 83 quadrupole couplings of various elements lay typically 10% from the measured ones, and within 25% four times in five, though small ones can be far off."}, "notes": ["The gradients are for atoms at rest. Vzz is the tensor's principal value of largest size. A coupling is the size of eQVzz/h, for the isotope's tabulated quadrupole moment Q (Stone, IAEA, INDC(NDS)-0833, 2021). A site's number counts its element's sites in the structure's order."], "caution": "Some of these results are doubtful; see the notes after them.", "values": {"sites": {"Ca": {"Vzz_1e21_V_per_m2": -0.84, "asymmetry": 0.0, "isotope": "43Ca", "quadrupole_coupling_size_MHz": 0.832, "highest_NQR_line_MHz": 0.178}, "Sc": {"Vzz_1e21_V_per_m2": 0.52, "asymmetry": 0.0, "Vzz_axis": "along c (towards a neighbouring Zn)", "isotope": "45Sc", "quadrupole_coupling_size_MHz": 2.77, "highest_NQR_line_MHz": 0.594}, "Mg": {"Vzz_1e21_V_per_m2": 0.13, "asymmetry": 0.0, "isotope": "25Mg", "quadrupole_coupling_size_MHz": 0.616, "highest_NQR_line_MHz": 0.185}, "Zn1": {"Vzz_1e21_V_per_m2": -0.24, "asymmetry": 0.0, "isotope": "67Zn", "quadrupole_coupling_size_MHz": 0.719, "highest_NQR_line_MHz": 0.216}, "Zn2": {"Vzz_1e21_V_per_m2": -0.04, "asymmetry": 0.0, "isotope": "67Zn", "quadrupole_coupling_size_MHz": 0.12, "highest_NQR_line_MHz": 0.036}}}, "structure": {"cell": {"a": 4.748, "c": 23.782}, "sites": [["Ca", "3a", 0, 0, 0], ["Sc", "6c", 0, 0, 0.2454], ["Mg", "3b", 0, 0, 0.5], ["Zn", "6c", 0, 0, 0.1255], ["Zn", "6c", 0, 0, 0.3818]], "relaxed_in": "r²SCAN", "starting_structure": "a calculated one from the Alexandria database"}, "ground_state": {"method": "r²SCAN", "program": "our DFT code", "energy_above_hull_meV_per_atom": 85, "magnetic_order": "none"}, "repeats": [{"of": "a calculation of field gradients", "report": ["Electric field gradients at Sc, by VASP in r²SCAN, for the crystal at rest. Vzz is the tensor's principal value of largest size, in 10²¹ V/m², and η its asymmetry. C_Q is the size of eQVzz/h, for ⁴⁵Sc, which has spin 7/2 and Q = −220 mb. Every atom is held where it was in our DFT code's calculation of the field gradients.", "Sc: Vzz = +0.57 along c (towards a neighbouring Zn) and η = 0, so ⁴⁵Sc has C_Q = 3.02 MHz and its highest NQR line at 0.648 MHz.", "Vzz at other sites: Ca −0.85, Mg +0.14, Zn1 −0.37, Zn2 +0.17.", "In our tests in r²SCAN, gradients of under 10²¹ V/m² differed between the two codes by 0.09 × 10²¹ or more at one site in ten.", "The number of sites follows from the structure, which the repeat holds, so it isn't checked."]}], "notes_on_the_results": {"notes": ["At Ca, Mg, Zn1 and Zn2, a coarser mesh of k-points may change the gradient by up to a quarter, or by 0.04 × 10²¹ V/m² where it is small."]}, "run_times": {"this_property": ["Our DFT code, r²SCAN single point with electric field gradients, 2 runs (8 atoms): 7 s (1,323 k-points) and 9 s (2,916 k-points) on 16 vCPUs (AMD EPYC)."]}}